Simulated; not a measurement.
{"formula": "SmRhIn", "space_group": "P-62m", "property": "plasma frequency and Fermi velocity", "method": {"name": "r²SCAN", "program": "Our DFT code and BoltzTraP2 26.3.1", "known_error": "In our tests on 28 metals, its plasma frequencies missed the measured ones by 13% in the median and were mostly too high, most of all in the magnets Fe and FeSn, at 1.7 and 2.6 times the measured."}, "notes": ["BoltzTraP2 interpolated the bands from 561 irreducible k-points. The sums over the Fermi surface are at 300 K, without spin–orbit coupling. The plasma frequency is Drude's, unscreened. All electrons are taken to have one mean free path λ, which isn't calculated. Correlations that make electrons heavier are left out.", "The remaining notes are on the crystal's structure and ground state.", "A real form can lie above another if it is made at high pressure or temperature. DFT can also misrank two forms, as r²SCAN puts rutile above anatase, and hcp Co above bcc.", "Sm is calculated as trivalent, with its 4f electrons held in the core, so their moment and levels are left out. Its PAW file is pslibrary's, regenerated with an added f projector that was set by agreement with VASP."], "caution": "The crystal's structure or ground state is in some doubt; see the notes after the results.", "structure": {"cell": {"a": 7.541, "c": 3.983}, "sites": [["Sm", "3f", 0.4094, 0, 0], ["Rh", "1a", 0, 0, 0], ["Rh", "2d", "1/3", "2/3", 0.5], ["In", "3g", 0.7477, 0, 0.5]], "relaxed_in": "r²SCAN", "starting_structure": "a measured one from the Crystallography Open Database"}, "values": {"plasma_frequency_eV": 3.39, "rms_fermi_velocity_1e5_m_per_s": 3.83, "resistivity_times_mean_free_path_1e-16_ohm_m2": 17.8, "lowest_plasma_frequency_eV": 2.85, "highest_plasma_frequency_eV": 4.27, "resistivity_times_mean_free_path_along_best_axis_1e-16_ohm_m2": 11.3, "resistivity_times_mean_free_path_along_worst_axis_1e-16_ohm_m2": 25.1}, "ground_state": {"method": "r²SCAN", "program": "our DFT code", "energy_above_hull_meV_per_atom": 6, "magnetic_order_without_4f_moments": "none"}, "notes_on_the_results": {"notes": ["The plasma frequency is 2.85 eV in the ab plane and 4.27 along c, with a root mean square of 3.39. On their own k-mesh, these sums have 0.65 states per eV and atom at the Fermi level.", "The resistivity times λ is 25.1 × 10⁻¹⁶ Ω m² in the ab plane and 11.3 along c, with a harmonic mean of 17.8.", "The remaining notes are on the crystal's structure and ground state.", "The crystal lies 6 meV per atom above another structure of this formula, one built by analogy with a form of LuRhIn, in space group Pnma."]}, "run_times": {"this_property": ["Our DFT code, r²SCAN single point with band energies, 2 runs (9 atoms, 270 k-points): 17 s (bands at 49 k-points) and 23 s (bands at 108 k-points) on 4 vCPUs (AMD EPYC).", "Our DFT code, r²SCAN single point with band energies, 5 runs (9 atoms, 270 k-points): from 16 s (bands at 228 k-points) to 31 s (bands at 561 k-points) on 16 vCPUs (AMD EPYC), summing to 1.9 min.", "BoltzTraP2, band interpolation and Boltzmann transport, 4 runs (9 atoms, 6 bands): from 5 s (228 irreducible k-points) to 7 s (561 irreducible k-points) on 4 vCPUs (AMD EPYC), summing to 24 s.", "Together these used 34 vCPU-minutes."]}}